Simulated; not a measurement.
{"formula": "Sc3Cu4Sn2", "space_group": "P-62m", "property": "electric field gradients and quadrupole couplings", "method": {"name": "r²SCAN", "program": "dft", "known_error": "In our tests on 74 crystals, 83 quadrupole couplings of various elements lay typically 10% from the measured ones, and within 25% four times in five, though small ones can be far off."}, "notes": ["The gradients are for atoms at rest. Vzz is the tensor's principal value of largest size. A coupling is the size of eQVzz/h, for the isotope's tabulated quadrupole moment Q (Stone, IAEA, INDC(NDS)-0833, 2021). A site's number counts its element's sites in the structure's order.", "Spin–orbit coupling is left out, which can move the gradients at and beside Sn. In our tests it moved some heavy elements' by next to nothing, and Bi's in Bi₂Se₃ by over half."], "caution": "Some of these results are doubtful; see the notes after them.", "values": {"sites": {"Sc": {"Vzz_1e21_V_per_m2": -1.28, "asymmetry": 0.41, "isotope": "45Sc", "quadrupole_coupling_size_MHz": 6.8, "highest_NQR_line_MHz": 1.43}, "Cu1": {"Vzz_1e21_V_per_m2": -5.5, "asymmetry": 0.0, "Vzz_axis": "along c", "isotope": "63Cu", "quadrupole_coupling_size_MHz": 29.2, "highest_NQR_line_MHz": 14.6}, "Cu2": {"Vzz_1e21_V_per_m2": -0.66, "asymmetry": 0.28, "Vzz_axis": "at right angles to c", "isotope": "63Cu", "quadrupole_coupling_size_MHz": 3.52, "highest_NQR_line_MHz": 1.78}, "Sn": {"Vzz_1e21_V_per_m2": -13.4, "asymmetry": 0.0}}}, "structure": {"cell": {"a": 6.666, "c": 4.164}, "sites": [["Sc", "3f", 0.394, 0, 0], ["Cu", "1a", 0, 0, 0], ["Cu", "3g", 0.7789, 0, 0.5], ["Sn", "2d", "1/3", "2/3", 0.5]], "relaxed_in": "r²SCAN", "starting_structure": "a calculated one from the Open Quantum Materials Database"}, "ground_state": {"method": "r²SCAN", "program": "dft", "energy_above_hull_meV_per_atom": 101, "magnetic_order": "none"}, "notes_on_the_results": {"notes": ["At Cu2, a coarser mesh of k-points changes the gradient by 7%.", "By Löwdin's projections, Cu1's d orbitals hold 9.72 electrons, and dxy + dx²−y² − (dxz + dyz)/2 − dz² is −0.02, with z along the axis of Vzz; Cu2's d orbitals hold 9.74 electrons, and dxy + dx²−y² − (dxz + dyz)/2 − dz² is +0.01, with z along the axis of Vzz. These counts move charge from anions to cations, so they compare only between sites with like neighbours, and to about 0.03 electron. A positive imbalance makes Vzz more positive, but uneven p orbitals, which aren't counted, often outweigh it.", "At Sc and Sn, a coarser mesh of k-points may change the gradient by up to a quarter, or by 0.04 × 10²¹ V/m² where it is small."]}, "run_times": {"this_property": ["r²SCAN single point with electric field gradients (9 atoms, 2,940 k-points): 23 s on 16 vCPUs (AMD EPYC).", "r²SCAN single point with electric field gradients (9 atoms, 1,500 k-points): 84 s on 4 vCPUs (Intel Xeon).", "r²SCAN single point (9 atoms, 768 k-points): 75 s on 4 vCPUs (Intel Xeon).", "Together these used 17 vCPU-minutes."]}}